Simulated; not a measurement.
{"title": "Electromigration: the electrons' wind on Mo as it jumps into a vacancy of Mo5Si3", "method": "Plane-wave PAW DFT, at 570 eV with a Fermi–Dirac smearing of 0.1 eV and no spin–orbit coupling, in a cell of 128 sites at the cold lattice. r²SCAN relaxed this named jump's ends, from shaken starts, and its path, by a nudged elastic band of five images that also tried three routes to the side, and searched its start and top for lower electronic states. Other routes through the crystal weren't searched here. On a spline through that band, and with no further relaxation, 11 images (half of them by symmetry) gave self-consistent Hamiltonians on 4×4×4 k-points, which the program projected on s, p and d orbitals on 2×2×2. The highest energy is that of a parabola through the top three. The wind is from our own script, and not from that program. It sets each Hamiltonian into the infinite crystal, solves for the scattered waves at the Fermi level (broadened by 0.06 eV) to all orders, fills them as a current would with one relaxation time for all, and sums their work on the atom and its yielding neighbours. Between images it interpolates the Hamiltonians by a cubic, and takes more points of that wherever the force peaks. PBEsol, RPBE and LAK take the same path, scaled to each one's own volume of the crystal, and start from the same spin state. This is a jump in the bulk, whereas atoms in a thin line mostly move along its boundaries and faces. LAK's energies aren't given.", "our tests": "From cells of 64 sites to ones of 108 or 125, r²SCAN's K changed by 1 to 11% for the own atoms of Al, Cu and Mo, by 9 µΩ·cm (over half of a value near zero) for Rh's, and by 40% for Ni in NiAl. From about 100 sites to twice as many, it changed by 7% for that jump and by 4% for one of Al in CuAl2. Twice as many images changed it by 2% or less for Mn in Cu and Nb in Al3Nb, by 3 and 12 µΩ·cm (17% and nearly all, of values near zero) for Ir in IrAl and Rh in RhSi, and by 6 to 48% for Co in Cu, Rh, Ir, W and Co2Si, whose electronic state seems to switch on the way. A band of 11 images changed it by at most 5% in five crooked jumps, and twice the broadening raised Mo's by 11%. On unrelaxed jumps in PBEsol, a rough second route through the program's own linear response gave the force at the top within about 15% in Cu and Al and 35% in Mo. The single relaxation time is untested, and matters most where electrons and holes nearly cancel.", "lab check": "This method missed its lab check. Against 14 firmly measured effective charges times resistivities, nearly all in noble or simple metals, the main method had the wrong sign in 1 (sodium, whose cold cell distorted), and erred by a factor of 1.7 on average, with a wrong sign counted as tenfold. Against 14 less certain ones it had the wrong sign in 4, and the factor was 3.3. In transition metals its sign was wrong in 3 of 4. Most measurements include the direct force, and laboratories differ severalfold. We found none for Ru, Mo, Rh, Ir, W or a compound.", "host": {"formula": "Mo5Si3", "structure": "W5Si3 type", "space group": "I4/mcm (140)", "a, b and c in r²SCAN, Å": [9.641, 9.641, 4.896]}, "jump": {"sites": "from the Mo site 16k to another", "length, Å": 2.72, "in units of a, b and c": [0.2, -0.2, 0.0], "its path, in r²SCAN": "With its copies this jump leads only among a few sites, so it carries no matter by itself."}, "result": {"about": "K is the current's work over the whole jump, divided by the jump's length, the charge e and the current density. It's negative where the atom is pushed along the electrons' flow, towards the anode, and K over the metal's resistivity is the wind's part of this jump's effective charge Z*. The field's direct force isn't in it. An element's measured Z* combines all the jumps that carry it through the crystal, and a solute's also has the flow of vacancies around it.", "the wind's coefficient K, in µΩ·cm, for a current along the jump": {"r²SCAN": 45, "PBEsol": -5, "RPBE": 4, "LAK": 48}, "K with the Fermi level 0.05 eV lower and higher, in r²SCAN": [102, 1], "direction": "The direction is uncertain, as a value lies within 20 µΩ·cm of zero or changes sign with the Fermi level. K's real sign may be the opposite, since this method often had the wrong sign against the few, uncertain measurements in transition metals.", "the size of its mean force at 10 MA/cm², in r²SCAN, eV/µm": 0.045, "the highest energy over the start, with no current, eV": {"r²SCAN": 2.38, "PBEsol": 2.3, "RPBE": 2.16}, "rates": {"about": "The common logarithm of (kT/h) exp(−E/kT), per second, for this jump once the vacancy is there, with the highest energy as E. The prefactor is assumed, so it may be a power of ten or two off. In our tests, larger cells changed such barriers by up to 7%, or by up to about 2.5 powers of ten at 105 °C.", "105 °C": {"r²SCAN": -18.8, "PBEsol": -17.8, "RPBE": -15.9}, "400 °C": {"r²SCAN": -4.7, "PBEsol": -4.1, "RPBE": -3.0}}}, "along the path, in r²SCAN": {"the atom's progress along the jump at each image, Å": [0.01, 0.22, 0.48, 0.77, 1.07, 1.36, 1.65, 1.95, 2.24, 2.49, 2.71], "energy at each image, eV": [0.0, 0.22, 0.83, 1.63, 2.2, 2.38, 2.2, 1.63, 0.83, 0.22, 0.0], "K in each stretch between images, µΩ·cm": [-164, -93, -90, 25, 474, 474, 25, -90, -93, -163], "its nearest atoms in r²SCAN, Å": {"at the start": ["1 Si at 2.52", "1 Si at 2.57", "2 Si at 2.59", "2 Si at 2.77", "2 Mo at 2.87", "2 Mo at 2.95"], "at the top": ["1 Si at 2.43", "2 Si at 2.57", "2 Mo at 2.66"]}, "the whole defect's resistivity, µΩ·cm per at.%": {"by our script, with Ziman's formula, along the jump": {"at the start": 48.2, "at the middle image": 78.9}, "at the start, as a mean over directions": {"by that formula": 50.5, "by the program's own solver, in r²SCAN": 50.4}}}, "series": ["The electrons' wind on the host atoms in conductors for wiring"], "structures, in r²SCAN": {"crystal": {"primitive vectors, Å": [[0.0, 0.0, -4.8957], [4.8207, -4.8207, -2.4479], [-4.8207, -4.8207, 2.4479]], "atoms, Å": ["Si 1.6124 -6.4331 -4.8957", "Si -1.6124 -6.4331 -2.4479", "Si 1.6124 -3.2083 -2.4479", "Si -1.6124 -3.2083 0", "Si 0 0 -3.6718", "Si 0 0 -1.2239", "Mo -2.6623 -5.5612 0", "Mo 2.6623 -4.0802 -4.8957", "Mo 0.7405 -7.483 -2.4479", "Mo -0.7405 -2.1584 -2.4479", "Mo 0.7405 -2.1584 -4.8957", "Mo 2.6623 -5.5612 -2.4479", "Mo -2.6623 -4.0802 -2.4479", "Mo -0.7405 -7.483 0", "Mo 0 -4.8207 -3.6718", "Mo 0 -4.8207 -1.2239"], "supercell, in primitive vectors": [[-1, 0, -2], [-1, 2, 0], [1, 1, -1]]}, "the jump's two sites, Å": [[-2.6623, -5.5612, 0.0], [-0.7405, -7.483, 0.0]], "the atom and its nearest at the start, from its first site": ["Mo 0.04 0.026 0", "Si -0.459 -2.447 0", "Si 1.053 2.385 0", "Si -2.134 0.726 1.221", "Si -2.134 0.726 -1.221", "Si 1.07 -0.886 2.406", "Si 1.07 -0.885 -2.408", "Mo 0.004 1.491 -2.471", "Mo 0.005 1.491 2.471", "Mo 2.63 0.74 -1.224", "Mo 2.63 0.742 1.224", "Mo -1.398 -1.428 2.435", "Mo -1.398 -1.428 -2.436", "Mo -1.406 2.879 0", "Mo -2.878 -1.431 0", "Si 4.123 -0.942 0.001", "Mo 0.512 -3.356 -2.458", "Mo 0.511 -3.356 2.458", "Si -2.154 0.735 3.67", "Si -2.154 0.734 -3.67"], "the atom and its nearest at the top, from its first site": ["Mo 1.066 -0.856 -0.003", "Si -0.65 -2.57 0.001", "Si 1.071 -0.85 -2.572", "Si 1.073 -0.85 2.569", "Mo 2.726 0.805 -1.249", "Mo 2.727 0.806 1.249", "Si 4.164 -0.943 0", "Si 0.979 2.243 0.001", "Mo 0.497 -3.33 -2.392", "Mo -1.409 -1.424 -2.392", "Mo 3.372 -1.916 -2.394", "Mo 0.005 1.451 -2.395", "Mo 0.498 -3.33 2.392", "Mo -1.408 -1.424 2.392", "Mo 0.005 1.451 2.397", "Mo 3.373 -1.918 2.397", "Si 2.639 -4.024 -1.202", "Si -2.102 0.717 -1.202", "Si -2.102 0.717 1.203", "Si 2.639 -4.024 1.203"]}, "run_times": ["r²SCAN relaxation of the perfect crystal (16 atoms): 90 s on 8 vCPUs (Intel Xeon).", "r²SCAN relaxations and nudged elastic band in the DFT code (127 atoms): 12,196 s on 16 vCPUs (Intel Xeon).", "r²SCAN single points along a jump, with their models in local orbitals, in the DFT code (127 atoms): 4,341 s on 32 vCPUs (AMD EPYC 9755).", "PBEsol stresses of the perfect crystal, for its volume, in the DFT code (16 atoms): 232 s on 8 vCPUs (Intel Xeon).", "PBEsol single points along a jump, with their models in local orbitals, in the DFT code (127 atoms): 1,594 s on 32 vCPUs (AMD EPYC).", "RPBE stresses of the perfect crystal, for its volume, in the DFT code (16 atoms): 235 s on 8 vCPUs (Intel Xeon).", "RPBE single points along a jump, with their models in local orbitals, in the DFT code (127 atoms): 3,132 s on 32 vCPUs (Intel Xeon).", "LAK stresses of the perfect crystal, for its volume, in the DFT code (16 atoms): 221 s on 8 vCPUs (AMD EPYC).", "LAK single points along a jump, with their models in local orbitals, in the DFT code (127 atoms): 4,059 s on 32 vCPUs (AMD EPYC 9755).", "r²SCAN residual resistivity in the DFT code (127 atoms): 556 s on 16 vCPUs (Intel Xeon 6975P-C)."]}